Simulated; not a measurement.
{"formula": "Li2TiOsO6", "space_group": "R3", "property": "electric field gradients and quadrupole couplings", "method": {"name": "r²SCAN", "program": "dft", "known_error": "These runs use the DFT code's usual PAW data, as the ground state did."}, "notes": ["The gradients are for atoms at rest. Vzz is the tensor's principal value of largest size. A coupling is the size of eQVzz/h, for the isotope's tabulated quadrupole moment Q (Stone, IAEA, INDC(NDS)-0833, 2021). A site's number counts its element's sites in the structure's order.", "Spin–orbit coupling is left out, which can move the gradients at and beside Os. In our tests it moved some heavy elements' by next to nothing, and Bi's in Bi₂Se₃ by over half.", "We haven't compared a gradient at Os with measurement, so the known error doesn't cover it.", "The gradient at Os depends on how its open d shell is filled, which spin–orbit coupling, left out here, can change. In our tests on four salts of Fe with nearly degenerate d orbitals, the splittings were mostly 1.6 to 3 times too large.", "The remaining notes are on the crystal's structure and ground state.", "Without a U, r²SCAN can turn an insulating oxide or halide with moments into a metal.", "The magnetic orders were compared without spin–orbit coupling, which is strong on Os, and can change which is lowest.", "r²SCAN can give a metal moments that are too large, or that the real one lacks, and can choose the wrong order."], "caution": "The crystal's structure or ground state is in some doubt; see the notes after the results.", "structure": {"cell": {"a": 5.04, "c": 13.353}, "sites": [["Li", "3a", 0, 0, 0], ["Li", "3a", 0, 0, 0.5002], ["Ti", "3a", 0, 0, 0.2174], ["Os", "3a", 0, 0, 0.714], ["O", "9b", 0.0008, 0.3816, 0.458], ["O", "9b", 0.0522, 0.7091, 0.2929]], "relaxed_in": "r²SCAN", "starting_structure": "a calculated one, made by putting other elements into a structure from the Materials Project or the Crystallography Open Database and relaxing it with the learned potential PET-OMat"}, "values": {"sites": {"Li1": {"Vzz_1e21_V_per_m2": 0.1, "asymmetry": 0.12, "isotope": "7Li", "quadrupole_coupling_size_MHz": 0.094, "highest_NQR_line_MHz": 0.047}, "Li2": {"Vzz_1e21_V_per_m2": 0.12, "asymmetry": 0.12, "isotope": "7Li", "quadrupole_coupling_size_MHz": 0.111, "highest_NQR_line_MHz": 0.056}, "Ti": {"Vzz_1e21_V_per_m2": -0.76, "asymmetry": 0.77, "isotope": "49Ti", "quadrupole_coupling_size_MHz": 4.56, "highest_NQR_line_MHz": 0.915}, "Os": {"Vzz_1e21_V_per_m2": 9.48, "asymmetry": 0.29, "Vzz_axis": "at 40° to its shortest bond (to O)", "isotope": "189Os", "quadrupole_coupling_size_MHz": 197, "highest_NQR_line_MHz": 99.9}, "O1": {"Vzz_1e21_V_per_m2": 5.14, "asymmetry": 0.26, "isotope": "17O", "quadrupole_coupling_size_MHz": 3.18, "highest_NQR_line_MHz": 0.942}, "O2": {"Vzz_1e21_V_per_m2": 5.15, "asymmetry": 0.35, "isotope": "17O", "quadrupole_coupling_size_MHz": 3.19, "highest_NQR_line_MHz": 0.935}}}, "ground_state": {"method": "r²SCAN", "program": "dft", "energy_above_hull_meV_per_atom": 37, "magnetic_order": "antiferromagnetic", "kind_of_order_is_decided_in_this_method": false}, "notes_on_the_results": {"notes": ["By Löwdin's projections in the DFT code, Os's d orbitals hold 5.58 electrons, and dxy + dx²−y² − (dxz + dyz)/2 − dz² is +0.12, with z along the axis of Vzz. These counts move charge from anions to cations, so they compare only between sites with like neighbours, and to about 0.03 electron. A positive imbalance makes Vzz more positive, but uneven p orbitals, which aren't counted, often outweigh it.", "At Li1, Li2, Ti, O1 and O2, a coarser mesh of k-points may change the gradient by up to a quarter, or by 0.04 × 10²¹ V/m² where it is small.", "The gradients are those of the magnetic state, whose order, uneven filling of the orbitals or slight distortion can give a site a gradient or an asymmetry that the structure's symmetry forbids. Where it makes a site's atoms differ, the largest is given. Vzz runs from +4.59 to +5.14 at O1 and from +4.75 to +5.15 at O2. An NQR line leaves out the hyperfine field of that order, which would split it.", "The remaining notes are on the crystal's structure and ground state.", "The magnetic order is undecided, since the states that were compared may fill their orbitals differently.", "In its magnetic order, a distortion shifts atoms by up to 0.01 Å, which is averaged out in the structure that is given."]}, "run_times": {"this_property": ["r²SCAN single point with electric field gradients (20 atoms, 1,008 k-points, spin-polarised): 1.8 min on 16 vCPUs (Intel Xeon).", "r²SCAN single point with electric field gradients on a coarser k-mesh as a check (20 atoms, 480 k-points, spin-polarised): 2.0 min on 16 vCPUs (Intel Xeon).", "r²SCAN single point (20 atoms, 500 k-points, spin-polarised): 2.7 min on 16 vCPUs (Intel Xeon).", "Together these used 1.8 vCPU-hours."]}}